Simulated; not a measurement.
{"formula": "La3Mn2Sb3O14", "space_group": "R-3m", "property": "vacancy", "of": {"defect": "La vacancy", "charge": 0}, "method": {"name": "r²SCAN+U (U = 1.7 eV on Mn) supercell, relaxed in a fixed cell", "program": "dft", "known_error": ""}, "notes": ["It is in a ferrimagnetic supercell of 88 atoms that repeats every 10.6 Å.", "In the compound the chemical potential of La is at most its element's, and wherever it is lower, the vacancy costs less by as much.", "Only the neutral defect was calculated, though in a crystal with a gap a charged one may cost less.", "The values leave out spin–orbit coupling.", "The remaining notes are on the crystal's structure and ground state.", "In our tests on oxides of divalent Mn or Ni, the gap in r²SCAN with a U was mostly too narrow, by up to 1.8 eV.", "r²SCAN+U can choose the wrong magnetic order, or give one to a crystal that really has none."], "caution": "The crystal's structure or ground state is in some doubt; see the notes after the results.", "values": {"formation_energy_with_its_atom_put_in_its_element_eV": 9.71, "element_as": "double hcp La (space group P6_3/mmc)", "change_of_net_moment_muB": 3.0}, "structure": {"cell": {"a": 7.566, "c": 17.813}, "sites": [["La", "9d", 0.5, 0, 0.5], ["Mn", "3a", 0, 0, 0], ["Mn", "3b", 0, 0, 0.5], ["Sb", "9e", 0.5, 0, 0], ["O", "6c", 0, 0, 0.1131], ["O", "18h", 0.1312, 0.8688, 0.6852], ["O", "18h", 0.1472, 0.8528, 0.4415]], "relaxed_in": "r²SCAN+U (U = 1.7 eV on Mn)", "starting_structure": "a calculated one from the Materials Project"}, "ground_state": {"method": "r²SCAN+U", "program": "dft", "energy_above_hull_meV_per_atom": 0, "magnetic_order": "ferrimagnetic", "kind_of_order_is_decided_in_this_method": false}, "notes_on_the_results": {"notes": ["Relaxing moves the nearest atoms: 8 O by between 0.02 Å inwards and 0.30 Å outwards. The distances that shorten by 0.4 Å or more, to under 3.6 Å, are 1 Mn–O from 2.67 to 2.22 Å, 1 Mn–Sb from 3.78 to 3.37 Å and 4 O–O from 3.34 to 2.89 Å.", "The crystal's gap in r²SCAN+U is 1.59 eV, and the vacancy leaves 3.0 empty states in it, about 0.6 eV above the valence band (from 0.4 to 0.8 eV in this cell). Its filled levels lie up to about 0.1 eV above the valence band.", "If La's charge in the crystal is +3, as was assumed, its vacancy leaves three holes. A U can hold them on single atoms, so relaxations were started with them on chosen atoms, and with none chosen. In the lowest, they go mainly to 2 Mn at 3.8 Å and 1 Mn at 6.3 Å from the empty site. The moment within those atoms' spheres is 3.4 to 3.5 μB, against 4.3 in the crystal. Of the three starts, one ended in that state. The start on 2 Mn at 3.7 Å and 1 Mn at 6.5 Å ended with them partly on 1 Mn at 3.8 Å, 3.92 eV higher, and with a net moment of 1.0 μB in the cell against the lowest's 3.0. The start with none chosen ended with them partly on 1 Mn at 3.8 Å, 3.92 eV higher, and with a net moment of 1.0 μB in the cell against the lowest's 3.0. No start put a lone hole on a single anion. Other placements may be lower.", "The vacancy is set against the supercell relaxed without it, which lies 0.18 eV under the undistorted crystal. A learned potential (PET-OMat) gave DFT its first guess. It finds the crystal itself ready to distort, as DFT does, so it didn't look for other minima, and one may be lower. Four further starting structures for DFT had a new bond between two of the vacancy's anions, or one anion moved into the empty site. One of the first kind gave the lowest form, though those anions moved apart again. Its lead over the other forms may include the crystal's own gain. Also relaxed: the same site from its first guess, 0.09 eV higher (its largest move is Mn's 0.45 Å and its shortest new contact is Mn–O at 2.26 Å); the same site from a starting structure with bonded anions, 4.28 eV higher (its largest move is O's 0.71 Å, its shortest new contact is O–O at 1.44 Å and its highest filled level lies about 0.3 eV above the valence band).", "The remaining notes are on the crystal's structure and ground state.", "The magnetic order is undecided, since the lowest states are too close to rank with confidence."]}, "run_times": {"this_property": ["The learned potential PET-OMat, relaxations of a supercell with a vacancy (87 atoms, 1 defect position): 62 s on 16 vCPUs (AMD EPYC).", "r²SCAN+U relaxation in a fixed cell, 16 runs (2×2×2 k-mesh, spin-polarised): from 64 s (87 atoms, 6 steps) to 22 min (87 atoms, 26 steps) on 16 vCPUs, summing to 2.2 h.", "r²SCAN+U single point (22 atoms, 32 k-points, spin-polarised): 25 s on 4 vCPUs (Intel Xeon).", "r²SCAN+U single point, 4 runs (spin-polarised): from 14 s (22 atoms, 108 k-points) to 4.4 min (88 atoms, 3×3×3 k-mesh) on 16 vCPUs (Intel Xeon), summing to 12 min.", "Together these used 38 vCPU-hours.", "Its runs, timed or not, include those on the perfect crystal, but not any shared ones behind its element's energy."]}}